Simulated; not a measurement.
{"material": "amorphous Si₅₄Ca₄₆ oxide", "family": "silicate glasses and oxynitrides", "design": {"base": "Si", "second": "Ca", "second_percent": 46, "third": null, "third_percent": 0, "fourth": null, "fourth_percent": 0, "nitrogen": 0}, "nominal_atomic_percent": {"Ca": 18.11, "O": 60.63, "Si": 21.26}, "method": "One cell of this glass, which learned potentials quenched from the melt and DFT then relaxed. One cell's values scatter about the glass's. Springs kept the hot anions from pairing. So fast a quench leaves more disorder than a real glass has, and the composition may really crystallise or unmix. VASP then calculated the cells in r²SCAN+rVV10 at one k-point, without spin. A cell counts as relaxed if no force is over 0.15 eV/Å. A learned potential proposes how the ions follow a strain or a field, and directions in which it slides are pinned. That can leave one cell's modulus a fifth too high. The moduli are Voigt's averages, an upper bound. Neighbours are counted within 1.32 times the cation's usual distance to its three nearest anions, and their means are over the cations. The mean bond length averages each kind of bond's median. The formation energy is from the elements' crystals and molecules, whose runs had their own cutoff and k-meshes, with no correction. The electrons' responses are plain r²SCAN's. The spectrum is of independent electrons on a finer mesh, with the empty bands raised by HSE06's shift. Tauc's line is fitted where α is 30,000 to 200,000 per cm, and no gap is given where it ends well below the cells' lowest transitions. The index is at 633 nm, from ε∞ in a finite field, with that spectrum's dispersion.", "check_against_measurements": {"summary": "Against measurements on dense films and bulk glasses of oxides and oxynitrides, this method's mean error, and its root-mean-square error in a change, were: density 1% low and 5% (45 cases); Young's modulus 18% low and 21% (29 cases); index 1% high and 3% (34 cases); dielectric constant κ 3% low and 37% (76 cases); Tauc gap 13% low and 23% (31 cases, and 1 with no value). Over amorphous materials of all sorts, they were 1% high and 2% for 50 bond lengths, and 1% high and 13% for 53 coordination numbers. No formation energy or thermal conductivity was compared.", "properties": {"density": {"bar": "met", "least_change_taken_as_resolved": "12%"}, "Young's modulus": {"bar": "missed, with an error in a change of 21% (23% among films), against a bar of 11% and 64% for predicting no change", "least_change_taken_as_resolved": "26%"}, "refractive index": {"bar": "missed, with an error in a change of 4.1% among films, against a bar of 3.5% and 19% for predicting no change", "least_change_taken_as_resolved": "7%"}, "dielectric constant κ": {"bar": "missed, with an error in a change of 37% (45% among films), against a bar of 15% and 90% for predicting no change", "least_change_taken_as_resolved": "57%"}, "Tauc gap": {"bar": "missed, with an error in a change of 23%, against a bar of 9% and 39% for predicting no change", "least_change_taken_as_resolved": "26%"}, "mean bond length": {"bar": "missed, with an error in a change of 2.7% among films, against a bar of 2% and 22% for predicting no change", "least_change_taken_as_resolved": "4%"}, "mean coordination number": {"bar": "missed, with an error in a change of 13% (15% among films), against a bar of 10% and 69% for predicting no change", "least_change_taken_as_resolved": "17%"}}}, "atoms_in_the_cell": {"Ca": 18, "O": 60, "Si": 21}, "density_g_per_cm3": 2.815, "youngs_modulus_gpa": 78.836, "mean_coordination": 5.051, "mean_bond_length_angstrom": 2.066, "formation_energy_ev_per_atom": -3.196, "bulk_modulus_gpa": 58.478, "shear_modulus_gpa": 30.908, "failures": [], "structure_from_the_learned_potential": {"cubic_cell_side_angstrom": 11.065, "positions_angstrom": {"Ca": [[5.257, 4.024, 4.023], [4.83, 8.653, 9.887], [8.892, 7.327, 9.704], [1.573, 7.334, 10.804], [2.0, 2.013, 7.101], [3.696, 4.87, 9.219], [0.313, 3.833, 10.605], [8.04, 2.112, 5.375], [2.891, 7.975, 4.491], [6.308, 7.415, 6.612], [7.635, 3.703, 8.598], [2.567, 2.048, 3.23], [7.831, 10.812, 8.773], [6.553, 10.043, 4.476], [6.687, 4.514, 1.107], [7.634, 9.272, 1.349], [8.731, 7.05, 3.64], [9.723, 3.171, 2.727]], "O": [[1.003, 3.729, 2.643], [6.682, 7.437, 10.31], [10.634, 5.933, 2.378], [6.094, 1.76, 9.138], [3.152, 3.669, 4.893], [4.284, 1.321, 11.047], [8.58, 7.043, 1.145], [10.716, 5.742, 7.127], [6.434, 2.97, 6.816], [10.529, 2.133, 0.878], [2.422, 0.935, 9.353], [7.595, 6.074, 8.267], [0.081, 8.763, 0.911], [10.499, 10.252, 5.233], [4.433, 4.624, 1.819], [1.176, 8.688, 3.339], [6.078, 4.761, 9.942], [2.062, 5.95, 1.563], [11.028, 8.562, 9.453], [1.654, 5.835, 4.114], [1.649, 5.992, 8.985], [6.536, 8.279, 3.172], [1.951, 1.251, 0.926], [6.91, 0.129, 2.644], [8.939, 1.765, 8.754], [9.397, 4.991, 4.793], [0.99, 7.896, 7.13], [2.321, 5.719, 6.519], [6.279, 10.661, 10.618], [8.94, 9.561, 10.497], [0.193, 10.969, 2.258], [8.972, 4.424, 0.947], [0.094, 11.017, 10.643], [9.491, 9.063, 2.869], [10.76, 1.197, 6.811], [7.287, 2.772, 3.225], [1.171, 10.325, 8.001], [4.675, 9.399, 5.681], [10.573, 6.032, 10.753], [3.83, 6.575, 10.974], [5.04, 6.668, 4.866], [0.662, 3.885, 5.687], [6.181, 9.45, 7.843], [2.536, 3.356, 10.498], [5.019, 6.689, 8.392], [9.705, 9.363, 7.489], [3.713, 10.048, 8.128], [6.639, 5.7, 3.072], [4.255, 7.15, 2.484], [8.066, 10.995, 6.099], [0.356, 2.943, 8.571], [2.569, 9.353, 10.237], [8.261, 8.477, 5.466], [9.411, 3.453, 6.918], [5.152, 0.698, 6.834], [6.553, 2.027, 0.799], [9.987, 1.686, 4.368], [4.877, 1.892, 3.048], [1.511, 0.991, 4.992], [3.961, 2.889, 7.884]], "Si": [[9.654, 5.884, 1.009], [5.825, 1.128, 10.681], [5.33, 2.125, 7.638], [1.058, 5.308, 2.671], [11.001, 0.773, 5.199], [0.35, 0.839, 0.947], [10.259, 4.589, 6.047], [2.807, 1.816, 10.7], [11.034, 9.332, 2.534], [3.735, 5.991, 1.402], [2.429, 10.398, 9.061], [0.187, 9.066, 7.901], [4.942, 10.151, 7.074], [6.37, 1.629, 2.467], [5.66, 6.946, 3.388], [10.169, 2.26, 7.878], [6.299, 6.241, 9.286], [1.145, 6.292, 7.522], [10.521, 9.549, 10.707], [2.022, 4.709, 5.262], [9.107, 9.76, 5.951]]}}, "structure_relaxed_by_dft": {"cubic_cell_side_angstrom": 11.024, "positions_angstrom": {"Ca": [[5.264, 4.011, 4.04], [4.813, 8.626, 9.86], [8.863, 7.303, 9.629], [1.575, 7.313, 10.772], [1.997, 2.003, 7.063], [3.67, 4.859, 9.154], [0.304, 3.841, 10.576], [8.006, 2.114, 5.354], [2.881, 7.952, 4.518], [6.283, 7.38, 6.58], [7.629, 3.69, 8.586], [2.58, 2.035, 3.211], [7.81, 10.759, 8.739], [6.525, 10.024, 4.454], [6.659, 4.494, 1.104], [7.6, 9.231, 1.336], [8.683, 7.009, 3.626], [9.668, 3.158, 2.71]], "O": [[0.986, 3.706, 2.653], [6.663, 7.415, 10.263], [10.584, 5.921, 2.363], [6.078, 1.755, 9.096], [3.158, 3.644, 4.876], [4.273, 1.326, 11.015], [8.522, 7.029, 1.143], [10.67, 5.729, 7.094], [6.417, 2.987, 6.79], [10.475, 2.131, 0.868], [2.406, 0.954, 9.327], [7.567, 6.04, 8.225], [0.074, 8.719, 0.915], [10.468, 10.198, 5.212], [4.414, 4.584, 1.83], [1.179, 8.646, 3.335], [6.046, 4.736, 9.903], [2.045, 5.911, 1.544], [11.007, 8.525, 9.415], [1.649, 5.814, 4.104], [1.633, 5.975, 8.963], [6.488, 8.261, 3.164], [1.944, 1.257, 0.935], [6.927, 0.132, 2.626], [8.907, 1.738, 8.731], [9.364, 4.961, 4.76], [1.001, 7.871, 7.082], [2.324, 5.682, 6.507], [6.255, 10.613, 10.576], [8.906, 9.52, 10.447], [0.183, 10.925, 2.255], [8.932, 4.41, 0.923], [0.104, 10.975, 10.6], [9.444, 9.024, 2.876], [10.73, 1.185, 6.785], [7.267, 2.785, 3.207], [1.173, 10.298, 7.966], [4.632, 9.371, 5.648], [10.524, 6.031, 10.698], [3.825, 6.545, 10.926], [5.0, 6.621, 4.854], [0.666, 3.858, 5.675], [6.166, 9.414, 7.797], [2.53, 3.378, 10.483], [4.991, 6.672, 8.35], [9.662, 9.321, 7.466], [3.714, 10.03, 8.117], [6.619, 5.683, 3.064], [4.223, 7.114, 2.474], [8.037, 10.96, 6.072], [0.37, 2.932, 8.551], [2.559, 9.331, 10.219], [8.217, 8.43, 5.456], [9.379, 3.433, 6.902], [5.137, 0.71, 6.788], [6.545, 2.026, 0.791], [9.94, 1.675, 4.348], [4.876, 1.863, 3.053], [1.516, 0.983, 4.965], [3.938, 2.887, 7.859]], "Si": [[9.601, 5.878, 0.995], [5.81, 1.126, 10.637], [5.314, 2.132, 7.607], [1.042, 5.289, 2.662], [10.963, 0.763, 5.172], [0.343, 0.84, 0.947], [10.219, 4.562, 6.025], [2.8, 1.833, 10.67], [10.989, 9.287, 2.536], [3.716, 5.95, 1.392], [2.42, 10.376, 9.039], [0.194, 9.036, 7.863], [4.921, 10.122, 7.041], [6.366, 1.624, 2.453], [5.624, 6.92, 3.378], [10.142, 2.239, 7.861], [6.27, 6.215, 9.247], [1.142, 6.271, 7.494], [10.486, 9.508, 10.667], [2.024, 4.68, 5.242], [9.07, 9.715, 5.926]]}}, "run_times": ["melt and quench on the learned potential PET-MAD-S 1.6 (with VASP's single points, to correct its pressure), 6 runs (99 atoms): 5,207 to 6,918 s each on 4 vCPUs (AMD EPYC).", "r²SCAN+rVV10 relaxation in VASP, 6 runs (99 atoms): 502 to 2,228 s each on 16 vCPUs (AMD EPYC).", "r²SCAN response to a field in VASP, 4 runs (99 atoms): 936 to 1,716 s each on 16 vCPUs (AMD EPYC, Intel Xeon).", "r²SCAN+rVV10 force constants in VASP, 4 runs (99 atoms): 556 to 968 s each on 16 vCPUs (AMD EPYC, Intel Xeon).", "r²SCAN+rVV10 elastic constants in VASP, 6 runs (99 atoms): 970 to 2,427 s each on 16 vCPUs (AMD EPYC).", "HSE06 levels in VASP, 4 runs (99 atoms): 161 to 261 s each on 16 vCPUs (AMD EPYC, Intel Xeon).", "r²SCAN optical spectrum in VASP, 4 runs (99 atoms): 667 to 1,109 s each on 16 vCPUs (AMD EPYC)."]}